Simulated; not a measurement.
{"formula": "CoTiWO6", "space_group": "P-31c", "property": "altermagnetism and spin splitting", "method": {"name": "r²SCAN+U (U = 2.3 eV on Co, 1.4 eV on Ti and 3 eV on W)", "program": "dft", "known_error": "Its classing of a given order agreed with a second analysis for all 137 antiferromagnets in our tests, and r²SCAN overstated the largest splitting by 40% in the one metal that we set against photoemission (Yang et al., arXiv:2405.12575)."}, "notes": ["These values belong to the calculated collinear order, which may well not be the real one, and another order would have others.", "In the calculated order, spins are opposed in all of the Co–Co pairs at 4.45 Å and in none at 5.06 Å. The real crystal's pattern can be another.", "The remaining notes are on the crystal's structure and ground state.", "In our tests on oxides, the gap in r²SCAN with a U missed measured ones by 0.5 eV on average, and was about as often too wide as too narrow.", "r²SCAN+U can choose the wrong magnetic order, or give one to a crystal that really has none."], "structure": {"cell": {"a": 5.055, "c": 8.893}, "sites": [["Co", "2b", 0, 0, 0], ["Ti", "2c", "1/3", "2/3", 0.25], ["W", "2d", "2/3", "1/3", 0.25], ["O", "12i", 0.0061, 0.3565, 0.6333]], "relaxed_in": "r²SCAN+U (U = 2.3 eV on Co, 1.4 eV on Ti and 3 eV on W)", "starting_structure": "a calculated one from the Alexandria database"}, "values": {"is_altermagnet": true, "largest_spin_moment_within_a_sphere_μB": 2.65, "wave_type": "g", "mean_splitting_in_the_top_1_eV_of_filled_states_eV": 0.009, "mean_splitting_in_the_bottom_1_eV_of_empty_states_eV": 0.011, "largest_splitting_in_those_filled_states_eV": 0.089, "is_clearly_below_other_sorts_of_order": null, "best_other_order_less_best_altermagnet_meV_per_magnetic_atom": 1.1}, "ground_state": {"method": "r²SCAN+U", "program": "dft", "energy_above_hull_meV_per_atom": 79, "magnetic_order": "antiferromagnetic"}, "notes_on_the_results": {"notes": ["It is an altermagnet, of g-wave type. No translation or inversion takes one spin's atoms to the other's, but a twofold rotation does. So the two spins' bands are split, with a sign that changes across four surfaces through Γ. Of the orders that were searched, the best that isn't an altermagnet lies 1.1 meV per Co higher. That compares the best order of each sort on the structure and k-points of the search's rougher runs, and so leaves out what each gains by relaxing. An order that alternates from cell to cell is no altermagnet. For each of the 3 distinct ways to double the cell, the one that is most like this order was also run, with no atom moved from this order's own relaxed structure. The lowest of those, which alternates across the (101) planes, lies 1.9 meV per Co higher. The energy that is given for the best other order counts the lowest of the doubled cells too.", "The splittings leave out spin–orbit coupling, and are between each band and the same band of the other spin at its k-point. A mean splitting is over a mesh of 1,009 k-points that is skewed to keep off the planes where symmetry allows no splitting. The largest splitting found in the top 1 eV of the filled states is 0.089 eV, between −1.07 and −0.99 eV from the valence top, at a point near k = (0.19, 0, 0.31). Bands are paired in order of energy, which understates a splitting where they cross. Here k is in the reciprocal axes of the conventional cell."]}, "run_times": {"this_property": ["r²SCAN+U single point with band energies, 2 runs (18 atoms, 320 k-points, bands at 252 k-points, spin-polarised): 33 to 46 s each on 16 vCPUs (AMD EPYC).", "r²SCAN+U single point, 4 runs (spin-polarised): from 10 s (18 atoms, 144 k-points) to 48 s (36 atoms, 72 k-points) on 16 vCPUs (AMD EPYC), summing to 1.9 min.", "Together these used 51 vCPU-minutes."]}}